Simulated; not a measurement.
{"formula": "Ta6CrAl", "space_group": "Pm-3", "property": "magnetic moments under pressure", "method": {"name": "r²SCAN, from cells of slightly less and more volume with the shape and atoms relaxed, at 0 K", "program": "dft", "known_error": "In our tests of r²SCAN on three strongly magnetic metals, the net moment's fall with pressure was within 12% of the measured one in two of them, but three times too small in YFe₂, and in 29 crystals whose d ln m/d ln V was 1 or more, another meta-GGA found no magnetic order in half, and typically differed by a factor of two in the rest."}, "notes": ["The values leave out spin–orbit coupling.", "The remaining notes are on the crystal's structure and ground state.", "r²SCAN puts the magnetic metals Cr, Fe and Co too low in energy beside many of their compounds, so one that has been made can seem unstable, most of all where that element is among its competing phases.", "r²SCAN can give a metal moments that are too large, or that the real one lacks, and can choose the wrong order."], "structure": {"cell": {"a": 5.159}, "sites": [["Ta", "6f", 0.2471, 0, 0.5], ["Cr", "1a", 0, 0, 0], ["Al", "1b", 0.5, 0.5, 0.5]], "relaxed_in": "r²SCAN", "starting_structure": "a guess, made by putting other elements into a known structure and scaling its cell"}, "values": {"log_moment_slope_with_log_volume": 2.33, "hydrostatic_bulk_modulus_GPa": 186}, "ground_state": {"method": "r²SCAN", "program": "dft", "energy_above_hull_meV_per_atom": 56, "magnetic_order": "ferromagnetic"}, "notes_on_the_results": {"notes": ["With 2% less and more volume (steps of 0.02 in ln V), and the shape and atoms relaxed, in the same magnetic order, the pressure changes by +3.87 and −3.57 GPa, which is a bulk modulus of 186 GPa.", "The integral of the spin density's size, which is 0.53 μB per atom, changes by −4.71% when squeezed and by +4.61% when stretched, so d ln m/d ln V is 2.33. The net moment changes by −0.011 and +0.005 μB per formula unit."]}, "run_times": {"this_property": ["r²SCAN relaxation in a fixed cell, 3 runs (8 atoms, 686 k-points, spin-polarised, 3 steps): 6 to 15 s each on 16 vCPUs, summing to 34 s."]}}